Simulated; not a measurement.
{"formula": "Ca3Cr2Si3O12", "space_group": "Ia-3d", "property": "phonon spectrum", "method": {"name": "harmonic phonons by finite displacements in r²SCAN+U", "program": "The DFT code for the forces and phonopy 4.13 for the interpolation, with our own scripts for the force constants and sums", "known_error": "In our tests of r²SCAN on magnetic insulators, mostly with a U, the highest optical frequency at Γ, without any longitudinal shift, was typically 1% from the measured one and at worst 35% (17 crystals), and the entropy, which lacks the spins' part, up to 22% too low (4)."}, "notes": ["The force constants are from frozen waves at 3 distinct wavevectors, on a superlattice that is at least 20 Å across.", "The LO–TO splitting is from Born charges and ε∞ found by perturbation theory with PBEsol+U, on the crystal as relaxed in PBEsol+U, with a U of 2.8 eV on Cr, so the longitudinal modes and the highest frequency are less sure than the rest.", "The sums over the modes are given whether or not the crystal survives to each temperature, and leave out anharmonicity, thermal expansion and the spins' part.", "An instability between the calculated wavevectors could be missed, as could a weak one to a uniform strain.", "The Debye temperature is that of a Debye spectrum with the same mean frequency, and can lie far from the usual one, which rests on the sound waves.", "The dispersion's lines are in the reciprocal axes of the conventional cell, and run from Γ up to the wave that doubles the primitive cell. A point with * is interpolated, which is least sure for the lowest branches, and can make a real mode imaginary. At ζ = 0 the longitudinal modes have their shift for that direction. Only the lowest and the highest modes are listed, and … stands for the rest.", "The remaining notes are on the crystal's structure and ground state.", "In our tests on oxides, the gap in r²SCAN with a U missed measured ones by 0.5 eV on average, and was about as often too wide as too narrow.", "r²SCAN+U can choose the wrong magnetic order, or give one to a crystal that really has none."], "structure": {"cell": {"a": 12.008}, "sites": [["Ca", "24c", 0.125, 0, 0.25], ["Cr", "16a", 0, 0, 0], ["Si", "24d", 0.375, 0, 0.25], ["O", "96h", 0.0392, 0.0479, 0.6545]], "relaxed_in": "r²SCAN+U (U = 1 eV on Cr)", "starting_structure": "a measured one from the Crystallography Open Database"}, "values": {"has_imaginary_modes": false, "highest_frequency_cm-1": 1003, "optical_frequencies_at_gamma_cm-1": [142, 142, 142, 149, 149, 149, 160, 160, 160, 164, 170, 170, 170, 173, 173, 173, 175, 175, 176, 176, 176, 179, 184, 184, 184, 192, 192, 192, 202, 202, 216, 216, 216, 225, 225, 225, 233, 233, 233, 240, 240, 240, 240, 240, 240, 254, 254, 254, 254, 257, 257, 257, 264, 264, 264, 265, 265, 277, 277, 277, 278, 278, 278, 278, 287, 287, 287, 296, 296, 300, 300, 300, 321, 321, 321, 322, 322, 322, 324, 324, 324, 326, 326, 326, 328, 328, 337, 337, 337, 338, 349, 349, 349, 353, 354, 354, 354, 354, 354, 354, 360, 360, 361, 361, 366, 369, 369, 369, 371, 371, 371, 380, 380, 380, 380, 380, 382, 382, 382, 388, 388, 394, 394, 394, 396, 402, 402, 402, 416, 430, 430, 430, 430, 430, 436, 436, 436, 451, 451, 451, 451, 453, 455, 455, 455, 490, 490, 490, 491, 491, 491, 495, 495, 495, 496, 496, 500, 500, 509, 509, 509, 518, 534, 534, 534, 549, 549, 549, 557, 560, 560, 560, 566, 566, 566, 579, 579, 579, 584, 584, 600, 600, 600, 602, 602, 610, 610, 610, 645, 820, 820, 820, 824, 824, 824, 832, 832, 832, 836, 836, 836, 841, 841, 843, 848, 848, 848, 851, 851, 851, 853, 853, 853, 860, 860, 864, 864, 864, 872, 872, 872, 872, 873, 873, 883, 883, 883, 901, 901, 928, 928, 928, 931, 978, 1002, 1002, 1002], "frequencies_at_zone_boundary_cm-1": {"N": [90, 90, 102, 102, 145, 145, 145, 145, 151, 151, 159, 159, 160, 160, 162, 162, 167, 167, 174, 174, 176, 176, 184, 184, 190, 190, 191, 191, 199, 199, 202, 202, 210, 210, 214, 214, 220, 220, 222, 222, 225, 225, 231, 231, 239, 239, 241, 241, 247, 247, 249, 249, 254, 254, 256, 256, 267, 267, 269, 269, 272, 272, 275, 275, 276, 276, 285, 285, 290, 290, 293, 293, 300, 300, 308, 308, 311, 311, 319, 319, 322, 322, 325, 325, 330, 330, 338, 338, 341, 341, 341, 341, 348, 348, 352, 352, 355, 355, 357, 357, 357, 357, 360, 360, 364, 364, 367, 367, 368, 368, 370, 370, 373, 373, 378, 378, 380, 380, 384, 384, 386, 386, 392, 392, 399, 399, 403, 403, 408, 408, 414, 414, 416, 416, 420, 420, 431, 431, 436, 436, 441, 441, 458, 458, 460, 460, 478, 478, 480, 480, 482, 482, 490, 490, 492, 492, 498, 498, 502, 502, 505, 505, 518, 518, 522, 522, 542, 542, 552, 552, 552, 552, 557, 557, 562, 562, 567, 567, 574, 574, 585, 585, 599, 599, 601, 601, 608, 608, 609, 609, 628, 628, 821, 821, 827, 827, 828, 828, 829, 829, 834, 834, 837, 837, 839, 839, 845, 845, 849, 849, 849, 849, 853, 853, 858, 858, 860, 860, 864, 864, 865, 865, 868, 868, 877, 877, 882, 882, 894, 894, 904, 904, 941, 941, 967, 967, 984, 984, 1001, 1001], "H": [117, 117, 117, 117, 117, 117, 123, 123, 133, 133, 133, 133, 172, 172, 172, 172, 174, 174, 174, 174, 174, 174, 199, 199, 199, 199, 204, 204, 204, 204, 204, 204, 207, 207, 215, 215, 215, 215, 215, 215, 224, 224, 224, 224, 224, 224, 242, 242, 242, 242, 242, 242, 257, 257, 267, 267, 278, 278, 278, 278, 278, 278, 278, 278, 278, 278, 291, 291, 291, 291, 291, 291, 306, 306, 308, 308, 308, 308, 308, 308, 326, 326, 326, 326, 332, 332, 332, 332, 332, 332, 346, 346, 346, 346, 346, 346, 348, 348, 348, 348, 355, 355, 355, 355, 355, 355, 371, 371, 371, 371, 371, 371, 380, 380, 384, 384, 384, 384, 384, 384, 401, 401, 401, 401, 410, 410, 410, 410, 410, 410, 411, 411, 423, 423, 423, 423, 423, 423, 432, 432, 432, 432, 432, 432, 467, 467, 467, 467, 467, 467, 489, 489, 489, 489, 502, 502, 502, 502, 502, 502, 502, 502, 523, 523, 523, 523, 523, 523, 559, 559, 559, 559, 559, 559, 567, 567, 567, 567, 574, 574, 586, 586, 586, 586, 586, 586, 620, 620, 620, 620, 620, 620, 821, 821, 821, 821, 828, 828, 828, 828, 828, 828, 845, 845, 845, 845, 847, 847, 847, 847, 847, 847, 847, 847, 857, 857, 857, 857, 857, 857, 867, 867, 867, 867, 867, 867, 901, 901, 901, 901, 901, 901, 955, 955, 981, 981, 981, 981, 981, 981]}, "dispersion_cm-1": {"(ζ, 0, 0)": {"ζ = 0": [0, 0, 0, 142, 142, 142, 149, 149, 149, 161, 161, 163, 164, 170, 170, 170, 173, 173, 173, 175, 175, 176, 176, 176, 179, 184, 184, 184, 192, 192, 195, "…", 928, 928, 928, 931, 973, 978, 1002, 1002, 1002], "ζ = 1/2*": [66, 66, 119, 130, 133, 135, 135, 140, 145, 145, 146, 158, 158, 162, 162, 163, 170, 173, 173, 173, 184, 184, "…", 958, 978, 979, 995, 995, 997], "ζ = 1": [117, 117, 117, 117, 117, 117, 123, 123, 133, 133, 133, 133, 172, 172, 172, 172, 174, 174, 174, 174, 174, 174, 199, 199, 199, 199, 204, 204, 204, 204, 204, 204, 207, 207, 215, 215, 215, 215, 215, 215, 224, 224, 224, 224, 224, 224, 242, 242, 242, 242, 242, 242, 257, 257, 267, 267, 278, 278, 278, 278, 278, 278, 278, 278, 278, 278, "…", 857, 857, 857, 857, 857, 857, 867, 867, 867, 867, 867, 867, 901, 901, 901, 901, 901, 901, 955, 955, 981, 981, 981, 981, 981, 981]}, "(ζ, ζ, 0)": {"ζ = 0": [0, 0, 0, 142, 142, 142, 149, 149, 149, 161, 161, 163, 164, 170, 170, 170, 173, 173, 173, 175, 175, 176, 176, 176, 179, 184, 184, 184, 192, 192, 195, "…", 928, 928, 928, 931, 973, 978, 1002, 1002, 1002], "ζ = 1/4*": [47, 52, 83, 129, 138, 143, 144, 148, 150, 153, 154, 158, 160, 164, 165, "…", 974, 979, 996, 1001, 1003], "ζ = 1/2": [90, 90, 102, 102, 145, 145, 145, 145, 151, 151, 159, 159, 160, 160, 162, 162, 167, 167, 174, 174, 176, 176, 184, 184, 190, 190, 191, 191, 199, 199, "…", 904, 904, 941, 941, 967, 967, 984, 984, 1001, 1001]}, "(ζ, ζ, ζ)": {"ζ = 0": [0, 0, 0, 142, 142, 142, 149, 149, 149, 161, 161, 163, 164, 170, 170, 170, 173, 173, 173, 175, 175, 176, 176, 176, 179, 184, 184, 184, 192, 192, 195, "…", 928, 928, 928, 931, 973, 978, 1002, 1002, 1002], "ζ = 1/2*": [112, 112, 112, 112, 122, 122, 122, 122, 165, 165, 165, 165, 165, 165, 165, 165, 174, 174, 174, 174, 184, 184, 184, 184, 193, 193, 193, 193, 197, 197, 197, 197, 211, 211, 211, 211, 222, 222, 222, 222, 225, 225, 225, 225, 236, 236, 236, 236, 247, 247, 247, 247, 248, 248, 248, 248, 263, 263, 263, 263, "…", 867, 867, 867, 867, 887, 887, 887, 887, 889, 889, 889, 889, 953, 953, 953, 953, 995, 995, 995, 995], "ζ = 1": [117, 117, 117, 117, 117, 117, 123, 123, 133, 133, 133, 133, 172, 172, 172, 172, 174, 174, 174, 174, 174, 174, 199, 199, 199, 199, 204, 204, 204, 204, 204, 204, 207, 207, 215, 215, 215, 215, 215, 215, 224, 224, 224, 224, 224, 224, 242, 242, 242, 242, 242, 242, 257, 257, 267, 267, 278, 278, 278, 278, 278, 278, 278, 278, 278, 278, "…", 857, 857, 857, 857, 857, 857, 867, 867, 867, 867, 867, 867, 901, 901, 901, 901, 901, 901, 955, 955, 981, 981, 981, 981, 981, 981]}}, "density_of_states": {"bin_width_cm-1": 100, "percent_of_modes": [1, 12, 18, 22, 14, 11, 3, 0, 16, 4, 0]}, "mean_frequency_cm-1": 458, "mean_frequency_by_element_cm-1": {"Ca": 239, "Cr": 322, "Si": 577, "O": 505}, "debye_temperature_of_the_mean_frequency_K": 878, "widest_gap_cm-1": 175, "branch_groups": [{"branches": 192, "range_cm-1": [0, 645], "kinetic_energy_percent": {"O": 58, "Ca": 19, "Cr": 12, "Si": 11}}, {"branches": 48, "range_cm-1": [820, 1003], "kinetic_energy_percent": {"O": 68, "Si": 31}}], "zero_point_energy_meV_per_atom": 85.1, "vibrational_free_energy_meV_per_atom": {"50 K": 85, "100 K": 85, "200 K": 79, "298 K": 68, "600 K": 1, "1000 K": -140}, "vibrational_entropy_J_per_K_mol_atoms": {"50 K": 0.3, "100 K": 2.1, "200 K": 8.0, "298 K": 13.9, "600 K": 27.8, "1000 K": 39.6}, "isochoric_heat_capacity_J_per_K_mol_atoms": {"50 K": 1.0, "100 K": 4.9, "200 K": 12.4, "298 K": 16.9, "600 K": 22.2, "1000 K": 23.9}, "isochoric_specific_heat_at_298_K_J_per_g_K": 0.674, "mean_on_site_force_constant_N_per_m": {"Ca": 156, "Cr": 370, "Si": 682, "O": 289}, "rms_displacement_along_one_axis_at_298_K_Å": {"Ca": 0.071, "Cr": 0.054, "Si": 0.055, "O": 0.068}, "rms_displacement_along_one_axis_at_0_K_Å": {"Ca": 0.045, "Cr": 0.035, "Si": 0.039, "O": 0.051}}, "measured": ["The measured standard entropy is 16.04 J/(K·mol of atoms), at 298.15 K, from the low-temperature heat capacity (Klemme, American Mineralogist, 2005).", "A measured entropy includes any share of the spins and of the conduction electrons, and what expansion adds, which a value at a fixed volume leaves out.", "Measured: Debye temperature 733 K (single crystal, from elastic constants, mean sound speed from measured single-crystal elastic constants).", "Measured: standard entropy 320.8 J/(mol K) (298.15 K, heat capacity measured from 2 to 400 K).", "Measured: standard entropy 320.8 J/(mol K), or 16.04 J/(K·mol of atoms) (298.15 K, heat capacity measured from 2 to 400 K)."], "ground_state": {"method": "r²SCAN+U", "program": "dft", "energy_above_hull_meV_per_atom": 0, "magnetic_order": "antiferromagnetic"}, "notes_on_the_results": {"notes": ["The optical frequencies at Γ are without the shift of the longitudinal modes, which takes none above the highest.", "The zone's boundary is listed only where a wave doubles the cell. The softest mode there has 36% of its kinetic energy on O, 28% on Ca, 21% on Cr and 15% on Si, and moves the atoms mostly across the wavevector.", "The forces are those of its calculated antiferromagnetic order at 0 K."]}, "run_times": {"this_property": ["r²SCAN+U single point, 19 runs (spin-polarised): from 39 s (80 atoms, 16 k-points) to 3.1 min (160 atoms, 2×2×2 k-mesh) on 16 vCPUs, summing to 32 min.", "r²SCAN+U single point, 31 runs (160 atoms, 8 k-points, spin-polarised): 98 s to 8.9 min each on 16 vCPUs, summing to 2.1 h.", "PBEsol+U single point, 2 runs (80 atoms, spin-polarised): 21 s (3×3×3 k-mesh) and 30 s (4×4×4 k-mesh) on 16 vCPUs (AMD EPYC).", "PBEsol+U relaxation (80 atoms, 3×3×3 k-mesh, spin-polarised, 6 steps): 41 s on 16 vCPUs (AMD EPYC).", "PBEsol+U single point with band energies, 2 runs (80 atoms, 4×4×4 k-mesh, spin-polarised): 40 s (bands at 2 k-points) and 46 s (bands at 8 k-points) on 16 vCPUs (AMD EPYC).", "PBEsol+U DFPT permittivity and Born charges with their ground state (80 atoms, 3×3×3 k-mesh, spin-polarised): 10 min on 16 vCPUs (AMD EPYC).", "phonopy, phonon spectrum and thermal properties from given force constants (80 atoms): 14 s on 4 vCPUs (AMD EPYC).", "phonopy, phonon density of states from given force constants (80 atoms): 6 s on 4 vCPUs (AMD EPYC).", "phonopy, phonon dispersion from given force constants (80 atoms): 4 s on 4 vCPUs (AMD EPYC).", "Together these used 46 vCPU-hours."]}}